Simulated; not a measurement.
{"formula": "CoInSb", "space_group": "F-43m", "property": "Mössbauer parameters", "of": {"nucleus": "121Sb"}, "method": {"name": "r²SCAN", "program": "dft", "known_error": "In our tests its isomer shifts missed 16 measured ones by 0.5 mm/s on average, and its quadrupole couplings missed 83 measured ones of various elements, three of them Sb's, by 10% in the median."}, "notes": ["The parameters are for atoms at rest. Velocities are for the γ ray of 37.13 keV. The coupling is eQVzz, for the ground level's tabulated quadrupole moment Q of −543 mb (Stone, IAEA, INDC(NDS)-0833, 2021).", "The hyperfine field rests on the calculated magnetic order, leaves out its orbital and dipolar parts, and isn't given as a value. At Sb in Pd₂MnSb it was 15% too large (Phys. Rev. C 13, OSTI 7362589).", "The isomer shift is against InSb, from the density at the nucleus by a straight line that is fitted to the measured shifts of 16 sites. In our tests that line put InSb itself at +0.47 mm/s, and not at zero. How well it ranks similar crystals hasn't been tested.", "Spin–orbit coupling is left out, which can move the gradients at and beside In and Sb. In our tests it moved some heavy elements' by next to nothing, and Bi's in Bi₂Se₃ by over half.", "The gradients are those of the magnetic state, whose order, uneven filling of the orbitals or slight distortion can give a site a gradient or an asymmetry that the structure's symmetry forbids.", "The remaining notes are on the crystal's structure and ground state.", "r²SCAN puts the magnetic metals Cr, Fe and Co too low in energy beside many of their compounds, so one that has been made can seem unstable, most of all where that element is among its competing phases."], "caution": "The crystal's structure or ground state is in some doubt; see the notes after the results.", "values": {"sites": {"Sb": {"isomer_shift_mm_per_s": 0.84, "quadrupole_coupling_mm_per_s": 0.26, "Vzz_1e21_V_per_m2": -0.59, "asymmetry": 0, "Vzz_axis": "along ⟨100⟩", "contact_hyperfine_field_T": null}}}, "structure": {"cell": {"a": 6.166}, "sites": [["Co", "4a", 0, 0, 0], ["In", "4c", 0.25, 0.25, 0.25], ["Sb", "4d", 0.75, 0.75, 0.75]], "relaxed_in": "r²SCAN", "starting_structure": "a calculated one from the Alexandria database"}, "ground_state": {"method": "r²SCAN", "program": "dft", "energy_above_hull_meV_per_atom": 196, "magnetic_order": "antiferromagnetic"}, "notes_on_the_results": {"notes": ["At Sb the calculation gives a contact hyperfine field of zero.", "By Löwdin's projections, Sb's valence shell holds 1.51 s and 3.36 p electrons, of which the p orbital along the axis of Vzz holds 1.12 electrons, and the two across it 1.12 each on average. These counts move charge from anions to cations, so they compare only between sites with like neighbours, and to about 0.03 electron. In our tests an imbalance of under 0.2 electron followed the gradient poorly. In a few test crystals an s electron was worth about −19 mm/s of shift, and a p electron +1.", "The structure's symmetry would allow no gradient at Sb, but the magnetic order, or a distortion too slight to be shown, breaks that symmetry.", "The remaining notes are on the crystal's structure and ground state.", "Only some starts reach its moments, and DFT often gives such a metal moments that the real one lacks, so this one's may not be real."]}, "run_times": {"this_property": ["r²SCAN single point with electric field gradients, 2 runs (6 atoms, spin-polarised): 31 s (1,694 k-points) and 84 s (3,380 k-points) on 16 vCPUs (Intel Xeon).", "r²SCAN single point (6 atoms, 2,048 k-points, spin-polarised): 52 s on 16 vCPUs (Intel Xeon).", "Together these used 45 vCPU-minutes."]}}